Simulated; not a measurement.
{"material": "amorphous SiO₂/largely crystalline HfO₂ with an oxide layer of 75% W and 25% Na", "family": "dipole layers between amorphous silica and largely crystalline hafnia", "design": {"dopant": "W", "codopant": "Na", "share": 25}, "added_cations_1e14_per_cm2": {"Na": 1.81, "W": 5.44}, "method": "Learned potentials made this structure. NEP89 quenched the two films, and PET-MAD relaxed them, and then, with every mass set to 25 u, melted the middle of the stack at 5000 K, held it at 3200 K for 4.5 ps, cooled it to 1400 K in 9 ps and then to 100 K, and relaxed it. r²SCAN at 500 eV (PAW, Γ point, dipole correction) then relaxed it for up to 12 steps, towards 0.12 eV/Å. Atoms tagged 0 stayed where the potentials put them, and those tagged 2 moved as one body. The undoped stacks' and crystalline oxides' values were calculated beforehand in the DFT code, with the same PAW files. A threshold shift is the vacuum step of a blank, which is the same stack with a layer of HfO₂, less this stack's.", "check_against_measurements": "This method missed its check: for six elements, differences between mean shifts were 0.32 V off, where 0.25 was allowed and predicting no change gives 0.44. That supports a large change's direction, and not its size. The other quantities are unchecked. No measured shift was compared for Na. No measured shift was compared for W.", "limits": "There is no silicon channel, gate metal or fixed charge, and the layer was put at the interface by hand. The potentials have no explicit long-range electrostatics. PET-MAD's energies favour large dipoles more than r²SCAN's do, so it probably exaggerates differences between layers. The slab's free faces can set its gap. The melt's height is fixed by an assumed volume for each oxide, which the added thickness mostly repeats.", "note": "This is one small glass. Its step scatters from glass to glass by 0.6 to 1.2 V, depending on the layer, so only the mean of many is a prediction. A state's shares are as the DFT code divides it among the atoms, and another division would give other shares.", "zero_of_the_shifts": "The blank only adds HfO₂ to HfO₂, which should shift nothing, yet its vacuum step lies 0.26 ± 0.05 V from that of the stack with no layer, for an unknown cause. So the zero of these shifts is unsure by about that much, and those from the blank were mostly more negative than the measured ones.", "threshold_shift_of_all_cells_V": {"mean": -0.614, "standard_error": 0.08, "cells": 126, "mean_from_the_stack_with_no_layer": -0.355}, "r2SCAN": {"vacuum_step_hafnia_less_silica_eV": 0.533, "slab_gap_eV": 2.19, "highest_filled_state_shares": {"Si": 0.0, "O": 0.95, "Hf": 0.05, "W": 0.0, "Na": 0.0}, "lowest_empty_state_shares": {"Si": 0.01, "O": 0.4, "Hf": 0.03, "W": 0.56, "Na": 0.0}, "threshold_shift_V": -1.773, "largest_force_left_eV_per_angstrom": 0.107, "dopants": {"Na": {"effective_coordination_number": 3.57, "oxygen_bond_angstrom": 2.38, "share_of_its_oxygens_on_Si": 0.4, "share_of_its_oxygens_on_Hf": 0.6}, "W": {"effective_coordination_number": 4.56, "oxygen_bond_angstrom": 1.837, "share_of_its_oxygens_on_Si": 0.15, "share_of_its_oxygens_on_Hf": 0.67}}, "Si_O_Si_bridges": 44, "oxygens_on_one_Si": 8, "O_O_bonds": 0}, "structure_from_the_learned_potentials": {"cell_angstrom": [10.5, 10.5, 30.0], "elements": "Si Si O O O O Si Si O Si Si Si O O Si O O O O O Si Si Si O Si Si O O Si Si O Si O O O O O Si Si O O O O O O O O O O O Si O Si O O O Si O O O Si O O O O O O O O Si Si O O O O O Hf Hf Hf O O O Hf O O O O O Hf O Hf O Hf O O O O Hf O O Hf O Hf Hf Hf O O Hf Hf O Hf O O O O O Hf O O O O O Hf Hf Hf O Hf O Hf O O O O O O Hf O O O O O Hf O Hf O O O W O O O O O O Na O O W O O W O Na O O W O O W W O", "tags": "111011101000100000101010100111110001000011100110010010100101111001100101112111111212122221212121122212221112112222121112212121122211112222221121111111111111111111111111111", "positions_angstrom": [[1.197, 2.768, 12.039], [8.178, 1.059, 9.108], [1.772, 5.692, 9.438], [2.651, 1.291, 7.123], [3.164, 7.526, 13.128], [7.535, 10.174, 11.663], [4.345, 7.982, 12.098], [8.625, 1.405, 6.014], [9.973, 9.258, 11.351], [2.862, 2.906, 7.054], [1.826, 6.92, 8.407], [10.411, 3.842, 5.964], [5.153, 6.649, 11.666], [6.499, 3.457, 7.287], [7.624, 4.631, 7.331], [4.256, 3.054, 6.132], [7.015, 5.874, 6.507], [8.949, 10.359, 5.591], [5.304, 9.061, 12.876], [7.37, 8.236, 5.466], [0.164, 0.182, 10.911], [3.783, 0.12, 7.161], [2.446, 4.29, 9.804], [3.461, 9.398, 6.13], [8.386, 8.815, 11.405], [7.291, 8.768, 8.672], [8.755, 1.414, 7.657], [2.854, 1.043, 15.994], [9.241, 4.182, 13.043], [7.616, 3.989, 10.231], [5.117, 0.931, 11.744], [4.966, 5.045, 11.579], [2.096, 7.242, 5.26], [6.136, 8.044, 7.782], [7.091, 1.838, 5.528], [2.651, 2.732, 12.749], [9.135, 4.276, 6.877], [0.604, 6.722, 5.748], [6.324, 7.329, 6.318], [3.176, 3.6, 8.512], [3.143, 4.232, 14.881], [0.411, 1.333, 12.04], [7.498, 2.388, 9.778], [7.843, 4.937, 8.895], [9.776, 2.42, 5.382], [7.745, 8.12, 10.071], [1.635, 8.318, 9.156], [1.421, 3.504, 6.547], [3.222, 7.095, 7.583], [8.598, 4.188, 11.482], [3.409, 7.758, 6.105], [8.639, 8.682, 7.713], [6.132, 10.474, 12.412], [4.869, 7.239, 5.596], [3.653, 8.684, 10.828], [10.0, 7.893, 5.483], [8.78, 8.806, 6.064], [1.68, 0.004, 10.322], [7.026, 10.352, 8.92], [6.099, 4.322, 10.699], [3.83, 3.29, 13.7], [4.853, 4.343, 13.017], [1.441, 3.224, 10.476], [5.224, 0.85, 6.936], [3.758, 9.966, 8.622], [0.34, 3.879, 12.803], [3.607, 4.653, 10.83], [0.204, 5.249, 5.127], [0.657, 6.54, 7.365], [2.702, 9.394, 9.742], [5.748, 2.313, 6.415], [9.551, 0.727, 9.878], [8.854, 9.195, 20.744], [4.167, 2.375, 19.678], [7.824, 2.47, 24.868], [7.975, 10.1, 16.326], [9.995, 0.481, 20.47], [5.345, 4.25, 20.593], [10.248, 7.675, 20.748], [1.046, 6.128, 21.224], [2.597, 10.122, 13.628], [2.574, 5.974, 24.861], [7.12, 7.808, 20.499], [10.266, 2.472, 24.81], [3.429, 0.02, 20.612], [7.826, 5.968, 24.862], [2.568, 9.473, 24.865], [10.22, 7.725, 22.854], [8.971, 7.722, 24.44], [6.255, 4.372, 18.834], [6.384, 9.469, 23.34], [1.094, 2.056, 21.199], [8.972, 0.719, 24.442], [0.925, 4.344, 19.125], [7.497, 4.216, 23.051], [2.947, 10.104, 17.932], [5.748, 0.626, 18.833], [3.718, 0.721, 24.44], [4.97, 0.72, 22.856], [7.499, 0.717, 23.054], [2.211, 2.977, 19.937], [4.971, 7.719, 22.853], [3.718, 7.722, 24.437], [3.72, 4.222, 24.442], [4.142, 1.433, 17.753], [6.224, 9.521, 21.192], [0.929, 7.653, 19.1], [1.134, 5.974, 23.334], [2.374, 9.221, 19.633], [6.2, 6.036, 21.138], [6.384, 5.968, 23.339], [7.498, 7.721, 23.052], [4.97, 4.22, 22.857], [10.222, 0.721, 22.854], [9.684, 2.228, 19.52], [10.267, 5.974, 24.807], [2.22, 6.115, 19.564], [0.609, 10.432, 18.721], [6.228, 2.523, 21.237], [2.248, 7.725, 23.046], [2.249, 0.724, 23.049], [0.918, 9.49, 21.139], [6.383, 2.467, 23.34], [4.488, 0.188, 14.795], [1.132, 9.474, 23.335], [3.699, 8.775, 15.481], [5.198, 0.743, 20.807], [10.262, 9.474, 24.81], [1.135, 2.473, 23.337], [2.573, 2.473, 24.866], [3.362, 4.646, 20.445], [6.538, 5.021, 15.967], [5.065, 2.969, 17.019], [7.479, 2.2, 16.274], [5.009, 9.469, 24.808], [8.971, 4.218, 24.438], [5.015, 2.469, 24.814], [5.017, 5.973, 24.813], [7.82, 9.47, 24.873], [2.249, 4.223, 23.051], [8.298, 0.238, 18.881], [8.273, 1.075, 14.828], [10.221, 4.219, 22.852], [10.247, 3.171, 17.886], [3.03, 5.336, 17.703], [6.545, 0.414, 13.973], [10.432, 1.499, 16.539], [9.221, 7.738, 14.104], [8.702, 2.802, 13.814], [6.84, 8.453, 18.54], [3.482, 7.597, 19.751], [8.587, 4.114, 17.649], [9.189, 5.663, 13.692], [5.406, 0.15, 16.548], [9.279, 4.356, 20.783], [1.121, 9.524, 15.888], [8.618, 7.428, 15.658], [7.047, 10.112, 17.841], [2.028, 2.125, 18.091], [2.008, 6.82, 15.616], [2.269, 8.575, 14.418], [8.11, 7.726, 12.554], [5.043, 2.139, 10.012], [0.687, 4.397, 16.35], [0.573, 7.852, 13.894], [2.245, 5.174, 16.129], [4.584, 2.099, 14.387], [8.683, 6.599, 20.302], [6.777, 3.788, 17.105], [1.36, 0.391, 17.013], [9.104, 9.602, 14.133]]}, "structure_after_r2SCAN": {"cell_angstrom": [10.5, 10.5, 30.0], "elements": "Si Si O O O O Si Si O Si Si Si O O Si O O O O O Si Si Si O Si Si O O Si Si O Si O O O O O Si Si O O O O O O O O O O O Si O Si O O O Si O O O Si O O O O O O O O Si Si O O O O O Hf Hf Hf O O O Hf O O O O O Hf O Hf O Hf O O O O Hf O O Hf O Hf Hf Hf O O Hf Hf O Hf O O O O O Hf O O O O O Hf Hf Hf O Hf O Hf O O O O O O Hf O O O O O Hf O Hf O O O W O O O O O O Na O O W O O W O Na O O W O O W W O", "tags": "111011101000100000101010100111110001000011100110010010100101111001100101112111111212122221212121122212221112112222121112212121122211112222221121111111111111111111111111111", "positions_angstrom": [[1.14, 2.745, 12.049], [8.162, 1.061, 9.11], [1.818, 5.705, 9.45], [2.651, 1.291, 7.123], [2.971, 7.448, 13.109], [7.426, 10.06, 11.737], [4.187, 7.913, 12.14], [8.625, 1.405, 6.014], [9.906, 9.238, 11.38], [2.862, 2.906, 7.054], [1.826, 6.92, 8.407], [10.411, 3.842, 5.964], [5.045, 6.579, 11.795], [6.499, 3.457, 7.287], [7.624, 4.631, 7.331], [4.256, 3.054, 6.132], [7.015, 5.874, 6.507], [8.949, 10.359, 5.591], [5.095, 9.051, 12.899], [7.37, 8.236, 5.466], [0.12, 0.142, 10.924], [3.783, 0.12, 7.161], [2.438, 4.274, 9.824], [3.461, 9.398, 6.13], [8.326, 8.751, 11.446], [7.291, 8.768, 8.672], [8.755, 1.414, 7.657], [2.823, 0.793, 16.171], [9.156, 4.045, 13.083], [7.61, 3.989, 10.241], [5.117, 0.905, 11.632], [4.94, 4.971, 11.663], [2.096, 7.242, 5.26], [6.136, 8.044, 7.782], [7.091, 1.838, 5.528], [2.593, 2.694, 12.733], [9.135, 4.276, 6.877], [0.604, 6.722, 5.748], [6.324, 7.329, 6.318], [3.176, 3.6, 8.512], [3.149, 4.044, 14.97], [0.366, 1.307, 12.027], [7.472, 2.4, 9.748], [7.843, 4.937, 8.895], [9.776, 2.42, 5.382], [7.728, 8.103, 10.06], [1.605, 8.343, 9.09], [1.421, 3.504, 6.547], [3.222, 7.095, 7.583], [8.605, 4.11, 11.481], [3.409, 7.758, 6.105], [8.639, 8.682, 7.713], [6.003, 10.424, 12.43], [4.869, 7.239, 5.596], [3.594, 8.578, 10.791], [10.0, 7.893, 5.483], [8.78, 8.806, 6.064], [1.642, -0.036, 10.333], [7.026, 10.352, 8.92], [6.116, 4.358, 10.748], [3.776, 3.131, 13.74], [4.827, 4.167, 13.05], [1.383, 3.255, 10.49], [5.224, 0.85, 6.936], [3.758, 9.966, 8.622], [0.27, 3.805, 12.865], [3.626, 4.559, 10.837], [0.204, 5.249, 5.127], [0.657, 6.54, 7.365], [2.683, 9.38, 9.733], [5.748, 2.313, 6.415], [9.52, 0.701, 9.88], [8.825, 8.97, 20.912], [4.149, 2.11, 19.86], [7.77, 2.195, 25.048], [7.894, 9.96, 16.403], [9.985, 0.222, 20.692], [5.289, 3.971, 20.794], [10.208, 7.425, 20.929], [0.998, 5.866, 21.391], [2.412, 9.976, 13.797], [2.521, 5.7, 25.042], [7.069, 7.533, 20.657], [10.212, 2.198, 24.991], [3.396, -0.226, 20.76], [7.772, 5.694, 25.043], [2.514, 9.199, 25.046], [10.166, 7.451, 23.034], [8.917, 7.447, 24.621], [6.19, 4.081, 19.016], [6.33, 9.195, 23.521], [1.067, 1.786, 21.375], [8.918, 0.444, 24.623], [0.904, 4.073, 19.282], [7.443, 3.942, 23.232], [2.926, 9.824, 18.089], [5.726, 0.328, 18.991], [3.664, 0.446, 24.621], [4.916, 0.445, 23.036], [7.445, 0.443, 23.235], [2.183, 2.7, 20.111], [4.917, 7.444, 23.034], [3.664, 7.448, 24.618], [3.667, 3.947, 24.623], [4.118, 1.162, 17.946], [6.189, 9.244, 21.366], [0.89, 7.396, 19.276], [1.081, 5.7, 23.515], [2.358, 8.946, 19.8], [6.16, 5.756, 21.302], [6.33, 5.694, 23.52], [7.444, 7.446, 23.233], [4.916, 3.946, 23.038], [10.168, 0.446, 23.035], [9.672, 1.954, 19.684], [10.213, 5.699, 24.988], [2.161, 5.848, 19.729], [0.591, 10.16, 18.89], [6.188, 2.243, 21.416], [2.194, 7.45, 23.227], [2.196, 0.45, 23.23], [0.897, 9.229, 21.311], [6.33, 2.192, 23.521], [4.383, -0.028, 14.959], [1.078, 9.2, 23.516], [3.636, 8.527, 15.51], [5.178, 0.46, 20.987], [10.208, 9.2, 24.99], [1.081, 2.198, 23.518], [2.519, 2.199, 25.047], [3.316, 4.38, 20.59], [6.42, 4.875, 16.225], [5.013, 2.703, 17.16], [7.404, 2.065, 16.293], [4.955, 9.195, 24.989], [8.918, 3.944, 24.618], [4.961, 2.195, 24.995], [4.963, 5.699, 24.994], [7.766, 9.196, 25.054], [2.195, 3.948, 23.232], [8.284, -0.022, 18.974], [8.127, 0.921, 14.866], [10.167, 3.944, 23.033], [10.197, 2.926, 18.066], [2.952, 5.15, 17.797], [6.404, 0.307, 14.006], [10.437, 1.273, 16.743], [9.079, 7.576, 14.15], [8.609, 2.653, 13.803], [6.852, 8.192, 18.681], [3.444, 7.318, 19.932], [8.519, 3.837, 17.823], [9.041, 5.518, 13.745], [5.353, -0.078, 16.669], [9.214, 4.1, 20.963], [1.059, 9.274, 16.057], [8.414, 7.291, 15.683], [7.024, 9.857, 17.963], [2.022, 1.837, 18.282], [1.897, 6.578, 15.652], [2.131, 8.4, 14.531], [8.063, 7.586, 12.517], [5.033, 2.244, 10.021], [0.669, 4.123, 16.484], [0.431, 7.687, 13.998], [2.195, 4.952, 16.216], [4.417, 1.851, 14.378], [8.643, 6.352, 20.478], [6.694, 3.576, 17.277], [1.325, 0.137, 17.207], [8.942, 9.434, 14.157]]}, "run_times": ["melt and quench of 2 cells with the learned potential PET-MAD, 64 runs (171 atoms): 2,325 to 6,696 s each on 4 vCPUs (AMD EPYC, Intel Xeon).", "r²SCAN relaxation, 127 runs (171 atoms): 141 to 1,203 s each on 16 vCPUs (AMD EPYC, Intel Xeon).", "HSE06 single point, 4 runs (171 atoms): 728 to 1,085 s each on 16 vCPUs (AMD EPYC, Intel Xeon)."]}